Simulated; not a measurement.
{"formula": "KPd2S3", "space_group": "R-3m", "property": "relaxed structure and formation energy", "method": {"name": "r²SCAN", "program": "dft", "known_error": "On compounds other than oxides and halides in our tests, it missed measured formation enthalpies by 0.06 eV per atom and volumes by 1.6% on average. Its competing phases and elements may have used any of our builds. Put on one zero, their energies agreed within 0.13 meV per atom in nine of ten, but about one magnetic run in fifty ended in another state."}, "notes": ["A learned potential took the relaxation's first steps, and DFT finished it. No distortion of lower symmetry was looked for, except any that an order of spins or orbitals brings, so the crystal may be unstable against one.", "The hull is built from a list of measured and predicted phases of these elements, in the same method. Most of those were relaxed by a learned potential and then loosely by DFT, which in a few left the potential's cell as it was.", "In our tests the cohesive energies of 22 transition metals missed by 0.4 eV per atom on average, and a compound carries its elements' errors in proportion.", "A label such as Pd1 counts that element's sites, in the structure's order.", "Our list of phases has no other structure of this formula, so none was compared.", "The gap in r²SCAN is typically 20 to 30% too narrow, by our tests."], "values": {"formation_energy_eV_per_atom": -0.725, "energy_above_hull_meV_per_atom": 0, "cohesive_energy_eV_per_atom": 3.71, "band_gap_eV": 1.15, "gap_is_direct": false, "least_direct_gap_eV": 1.16, "density_g_per_cm3": 4.21, "volume_Å3_per_atom": 22.87, "magnetic_order": "none", "dimensions_of_bonding": 3, "is_polar": false, "nearest_neighbours_Å": {"Pd–S": 2.34, "K–S": 3.27}, "neighbours": {"K": "9 S (3 at 3.27 and 6 at 3.80 Å) and 4 Pd (3 at 3.38 and 1 at 3.77 Å) [3 more S at 4.41 Å]", "Pd1": "6 S at 2.39 Å [PdS₆ octahedron, angles 84 to 96°]", "Pd2": "4 S at 2.34 Å [PdS₄ square, angles 86 to 94°]", "S": "3 Pd (2 at 2.34 and 1 at 2.39 Å) and 3 K (1 at 3.27 and 2 at 3.80 Å)"}, "shortest_distances_of_other_pairs_Å": {"Pd–Pd": 3.49}, "lowest_mixture_of_other_formulas": [{"formula": "K2Pd3S4", "space_group": "Fddd", "share_of_atoms": 0.75, "formation_energy_eV_per_atom": -0.841, "structure_is_from": "the Materials Project"}, {"formula": "PdS2", "space_group": "Pbca", "share_of_atoms": 0.25, "formation_energy_eV_per_atom": -0.344, "structure_is_from": "the Materials Project"}], "energy_above_that_mixture_meV_per_atom": -8}, "structure": {"cell": {"a": 6.988, "c": 19.465}, "sites": [["K", "6c", 0, 0, 0.1937], ["Pd", "3a", 0, 0, 0], ["Pd", "9e", 0.5, 0, 0], ["S", "18h", 0.1634, 0.8366, 0.6036]], "relaxed_in": "r²SCAN", "before_relaxation": {"source": "a calculated one, made by putting other elements into a structure from the Materials Project or the Crystallography Open Database and relaxing it with the learned potential PET-OMat", "space_group": "R-3m", "cell": {"a": 7.07, "c": 19.629}, "sites": [["K", "6c", 0, 0, 0.1925], ["Pd", "3a", 0, 0, 0], ["Pd", "9e", 0.5, 0, 0], ["S", "18h", 0.1635, 0.8365, 0.6051]]}}, "notes_on_the_results": {"notes": ["Through its 6 S, Pd1 shares edges with 6 Pd. Through its 4 S, Pd2 shares edges with 2 Pd, and corners with 4 Pd (Pd–S–Pd 96°). That count leaves out K.", "The formation energy is relative to bcc K, fcc Pd (ferromagnetic in r²SCAN, unlike the real metal; the moments lower that metal by about 10 meV per Pd atom) and orthorhombic S₈.", "The relaxed crystal is itself among the listed phases, one built by analogy with a form of KPt₂S₃.", "No moments survive from a start with parallel spins.", "The band gap is indirect, from a point near k = (0.22, 0.26, 1.39) to the zone-boundary point k = (0, 0.5, 1). At their nearest, the two edges' k-points lie 0.27 Å⁻¹ apart. The least direct gap lies at the zone-boundary point k = (0, 0.5, 1). Here k is in the reciprocal axes of the conventional cell."]}, "run_times": {"relaxation_and_ground_state": ["The learned potential PET-MAD, first guess at the structure, which DFT may not use (12 atoms): 13 s on 4 vCPUs (AMD EPYC).", "r²SCAN single point, 2 runs (12 atoms): 7 s (162 k-points) and 8 s (50 k-points, spin-polarised) on 4 vCPUs.", "r²SCAN relaxation (12 atoms, 50 k-points, 5 steps): 6 s on 4 vCPUs (AMD EPYC 9R45).", "r²SCAN single point with band energies, 3 runs (12 atoms, 50 k-points): from 6 s (bands at 15 k-points) to 9 s (bands at 20 k-points) on 4 vCPUs, summing to 23 s.", "Together these used 3.8 vCPU-minutes."]}}